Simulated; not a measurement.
{"formula": "RbNpH2Cl8", "space_group": "P-1", "property": "magnetic ordering temperature, exchange couplings and magnons", "method": {"name": "r²SCAN+rVV10 fit to collinear orders' energies, with a classical Monte Carlo", "program": "The DFT code and UppASD 6.0.2", "known_error": "Our tests had too few crystals with such spins to give its error."}, "notes": ["These values belong to the calculated collinear order, which may well not be the real one, and another order would have others.", "The couplings are from the energies of collinear orders, with the relaxed crystal held. 14 runs were made, in cells of up to 24 atoms. The k-meshes have 16 to 18 points.", "The Curie–Weiss temperature is much rougher than an ordering temperature, and can have the wrong sign where couplings compete.", "With the same couplings, quantum spins S would have mean-field and Curie–Weiss temperatures (S + 1)/S times as large as these classical ones.", "The remaining notes are on the crystal's structure and ground state.", "A partly filled 5f shell has several states in r²SCAN, and a calculation can end in one that is up to 0.1 eV per atom above the lowest, with another gap and another ranking of the magnetic orders.", "The ground state's moments on neptunium are the spins alone, without the orbital moments that spin–orbit coupling brings. The real moments on neptunium, and their order, may be quite different, or they may vanish.", "r²SCAN puts the filled 5f levels of neptunium too high and the empty ones too low, so the real gap may be much wider than r²SCAN's, as it was by 1.5 to 2 eV in our tests of three dioxides.", "With spin–orbit coupling a gap in r²SCAN+rVV10 is usually too narrow, so it needn't be nearer the real one than the gap without.", "r²SCAN+rVV10 can choose the wrong magnetic order, or give one to a crystal that really has none."], "caution": "Some of these results are doubtful; see the notes after them.", "structure": {"cell": {"a": 6.371, "b": 6.207, "c": 9.098, "alpha": 79.54, "beta": 74.58, "gamma": 78.13}, "sites": [["Rb", "1a", 0, 0, 0], ["Np", "1b", 0, 0, 0.5], ["H", "2i", 0.3025, 0.5309, 0.7309], ["Cl", "2i", 0.2554, 0.0871, 0.6416], ["Cl", "2i", 0.2447, 0.6322, 0.4692], ["Cl", "2i", 0.2277, 0.1618, 0.2459], ["Cl", "2i", 0.2946, 0.4824, 0.8769]], "relaxed_in": "r²SCAN+rVV10", "starting_structure": "a calculated one from the Alexandria database"}, "values": {"neel_temperature_K": null}, "ground_state": {"method": "r²SCAN+rVV10", "program": "dft", "energy_above_hull_meV_per_atom": 24, "magnetic_order": "antiferromagnetic"}, "notes_on_the_results": {"notes": ["Because of the f moments of Np, none of the figures below is given as a value.", "They are fitted to E = −Σ J e·e over pairs of unit vectors, so a positive J favours parallel spins. There are 4 couplings, out to 9.1 Å, which take in those of longer bonds. Of the couplings, 1 is too small to tell from none, and taken as none. The fit misses the energies by 0.01 meV per spin, where those energies span 0.59 meV per spin. The spins are Np 2.0 μB, by the orders' net moments. Spin–orbit coupling is left out, and the functional describes the f moments of Np badly, so what follows may be far from the truth. One of the orders lies 0.59 meV per spin below the calculated order.", "The chief couplings in meV, each with the first atom's number of such neighbours and how their spins lie: Np–Np +0.02 (2 at 6.21 Å, opposed), +0.16 (2 at 6.37 Å, opposed), −0.14 (2 at 7.93 Å, parallel).", "All of one atom's couplings add up to: Np −0.64 meV. In such a sum each counts as positive where it favours this order. In the model, parallel spins lie 0.36 meV per spin below this order, with the structure held.", "Cooled in UppASD, the model ends in a spiral or canted state, 0.59 meV per spin below this order. In that state the Np–Np pairs at 6.37 Å that are opposed in this order have a mean cosine of +1.00, and the Np–Np pairs at 7.93 Å that are parallel in this order have a mean cosine of −1.00.", "In a classical Monte Carlo (UppASD) the cooled state orders at 0.86 K, against 2.1 K in mean field. That state isn't the collinear order that was calculated. In one direction its order has next to no stiffness, since its layers or chains are hardly coupled or since couplings cancel, and a lone layer or chain of such spins never quite orders. So the Monte Carlo's figure is only an estimate: the temperature at which the order spreads across the finite sample that was simulated, or across one of its layers. Whether and where the real crystal orders would depend on its anisotropy and on quantum fluctuations, which are left out. The Curie–Weiss temperature is +0.36 K for these classical spins.", "The remaining notes are on the crystal's structure and ground state.", "The crystal's relaxation moved far from the starting structure."]}, "run_times": {"this_property": ["r²SCAN+rVV10 single point, 14 runs (24 atoms, spin-polarised): from 48 s (18 k-points) to 2.3 min (16 k-points) on 16 vCPUs, summing to 21 min.", "UppASD, classical Heisenberg Monte Carlo temperature scan with the model's ground state (2 spins and 6 couplings per cell, supercells of some thousands of spins): 33 s on 16 vCPUs (AMD EPYC).", "Together these used 5.8 vCPU-hours."]}}